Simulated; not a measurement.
{"formula": "C8H16F4O2Te", "space_group": "P-1", "property": "orbital make-up of the electronic states", "method": {"name": "r²SCAN+rVV10, with Löwdin's projections of the states", "program": "our DFT code", "known_error": "In our tests on 61 crystals, our DFT code and VASP agreed within 0.05 eV on a centre and 1 point on a share nine times in ten, but another choice of orbitals often changes a share by 10 to 60% of itself, and typically moves a centre by 0.1 eV, or by 0.3 for an early metal's d and 0.7 for a metal's p."}, "notes": ["Our DFT code projects the states on free atoms' orbitals, made orthogonal by Löwdin's method, and our own script averages over energy, so counts and shares are approximate.", "A shell's centre is the mean energy of the middle 80% of its filled states, over all its element's atoms, and its marks are the means around their 10% and 90% points. Its count includes its share of the bonds, so a formally empty shell has one too.", "What a shell has below the lowest energy that is counted, as in the 2s bands of N, O and F, is left out, so its count can be short.", "Energies are from the valence-band top, and states are counted down to −12 eV, or −17 for Te 5s. A shell may have gaps between its marks, so its centre is a mean and needn't be a level. Weight in a distant band can pull a mark far out, and the centre too.", "The shares of the highest filled and the lowest empty state are means over any states that are degenerate with them. Those within 0.3 eV can differ, since a flatter band nearby can outweigh that state.", "The rest of the states lies in shells that aren't named, such as most elements' outer s, or in no orbital, as between the atoms.", "These states are calculated without spin–orbit coupling, which would split Te 5p.", "The remaining notes are on the crystal's structure and ground state.", "In a crystal of molecules, the gap in r²SCAN+rVV10 was typically 35 to 45% narrower than by G₀W₀ in our tests.", "With spin–orbit coupling a gap in r²SCAN+rVV10 is usually too narrow, so it needn't be nearer the real one than the gap without."], "structure": {"cell": {"a": 6.655, "b": 8.971, "c": 10.247, "alpha": 109.12, "beta": 99.54, "gamma": 103.15}, "sites": [["C", "2i", 0.0547, 0.2003, 0.4204], ["C", "2i", 0.0599, 0.3863, 0.6535], ["C", "2i", 0.0926, 0.7533, 0.4808], ["C", "2i", 0.2167, 0.8875, 0.1677], ["C", "2i", 0.237, 0.8124, 0.0161], ["C", "2i", 0.2798, 0.3063, 0.5136], ["C", "2i", 0.4155, 0.8774, 0.2595], ["C", "2i", 0.4176, 0.0892, 0.8199], ["H", "2i", 0.0191, 0.3918, 0.7532], ["H", "2i", 0.0191, 0.227, 0.3241], ["H", "2i", 0.0392, 0.0687, 0.3868], ["H", "2i", 0.0772, 0.507, 0.6444], ["H", "2i", 0.0673, 0.8197, 0.1796], ["H", "2i", 0.1651, 0.8583, 0.4547], ["H", "2i", 0.1547, 0.6793, 0.9662], ["H", "2i", 0.1835, 0.8742, 0.9478], ["H", "2i", 0.221, 1.0161, 0.193], ["H", "2i", 0.2207, 0.7149, 0.5283], ["H", "2i", 0.2916, 0.1465, 0.8068], ["H", "2i", 0.332, 0.4189, 0.4924], ["H", "2i", 0.4014, 0.2431, 0.5042], ["H", "2i", 0.3487, 0.9568, 0.7926], ["H", "2i", 0.3903, 0.7545, 0.2635], ["H", "2i", 0.4632, 0.9692, 0.3688], ["O", "2i", 0.2614, 0.3516, 0.6588], ["O", "2i", 0.4654, 0.8373, 0.0298], ["Te", "2i", 0.4459, 0.3809, 0.14], ["F", "2i", 0.2009, 0.1948, 0.0683], ["F", "2i", 0.2734, 0.4437, 0.9987], ["F", "2i", 0.2935, 0.4824, 0.2664], ["F", "2i", 0.476, 0.7161, 0.7199]], "relaxed_in": "r²SCAN+rVV10", "starting_structure": "a measured one from the Crystallography Open Database"}, "values": {"filled_shells": {"C 2p": {"electrons_per_atom": 2.9, "centre_eV": -4.19, "lower_mark_eV": -8.1, "upper_mark_eV": -1.9}, "H 1s": {"electrons_per_atom": 0.7, "centre_eV": -4.59, "lower_mark_eV": -9.2, "upper_mark_eV": -1.4}, "O 2p": {"electrons_per_atom": 4.4, "centre_eV": -3.55, "lower_mark_eV": -7.9, "upper_mark_eV": -0.3}, "Te 5s": {"electrons_per_atom": 1.6, "centre_eV": -8.44, "lower_mark_eV": -11.0, "upper_mark_eV": -1.0}, "Te 5p": {"electrons_per_atom": 1.5, "centre_eV": -5.46, "lower_mark_eV": -7.0, "upper_mark_eV": -1.6}, "F 2p": {"electrons_per_atom": 5.6, "centre_eV": -3.95, "lower_mark_eV": -6.3, "upper_mark_eV": -2.6}}, "shares_within_0.3_eV_of_the_valence_band_top_percent": {"O 2p": 56, "H 1s": 15, "C 2p": 11, "F 2p": 8, "Te 5s": 6, "Te 5p": 2, "the rest": 2}, "shares_within_0.3_eV_of_the_conduction_band_bottom_percent": {"Te 5p": 61, "F 2p": 14, "C 2p": 5, "O 2p": 5, "H 1s": 2, "the rest": 13}, "shares_of_the_highest_filled_state_percent": {"O 2p": 57, "H 1s": 14, "C 2p": 11, "F 2p": 8, "Te 5s": 6, "Te 5p": 2, "the rest": 2}, "shares_of_the_lowest_empty_state_percent": {"Te 5p": 60, "F 2p": 14, "C 2p": 6, "O 2p": 5, "H 1s": 2, "the rest": 13}}, "ground_state": {"method": "r²SCAN+rVV10", "program": "our DFT code", "energy_above_hull_meV_per_atom": 155, "magnetic_order": "none"}, "notes_on_the_results": {"notes": ["The remaining notes are on the crystal's structure and ground state.", "Its volume ends 9% smaller than in the measured structure from which it began. The calculation leaves out thermal and zero-point expansion."]}, "run_times": {"this_property": ["Our DFT code, r²SCAN+rVV10 single point with density of states (62 atoms, 36 k-points, 378-point k-mesh for the density of states): 3.1 min on 16 vCPUs (Intel Xeon)."]}}